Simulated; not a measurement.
{"formula": "VFe6Ge", "space_group": "P4/mmm", "property": "electric field gradients and quadrupole couplings", "method": {"name": "r²SCAN", "program": "dft", "known_error": "In our tests on 74 crystals, none a known magnet or with a U, 83 quadrupole couplings lay typically 10% from the measured ones, but small ones can be far off, and in four salts with nearly degenerate d orbitals Fe's Mössbauer splittings were mostly 1.6 to 3 times too large."}, "notes": ["The gradients are for atoms at rest. Vzz is the tensor's principal value of largest size. A coupling is the size of eQVzz/h, for the isotope's tabulated quadrupole moment Q (Stone, IAEA, INDC(NDS)-0833, 2021). A site's number counts its element's sites in the structure's order.", "The gradients are those of the magnetic state, whose order, uneven filling of the orbitals or slight distortion can give a site a gradient or an asymmetry that the structure's symmetry forbids. Where it makes a site's atoms differ, the largest is given. An NQR line leaves out the hyperfine field of that order, which would split it.", "The remaining notes are on the crystal's structure and ground state.", "r²SCAN puts the magnetic metals Cr, Fe and Co too low in energy beside many of their compounds, so one that has been made can seem unstable, most of all where that element is among its competing phases.", "r²SCAN can give a metal moments that are too large, or that the real one lacks, and can choose the wrong order."], "caution": "Some of these results are doubtful; see the notes after them.", "values": {"sites": {"V": {"Vzz_1e21_V_per_m2": 0.07, "asymmetry": 0.0, "Vzz_axis": "along c", "isotope": "51V", "quadrupole_coupling_size_MHz": 0.091, "highest_NQR_line_MHz": 0.02}, "Fe1": {"Vzz_1e21_V_per_m2": -2.3, "asymmetry": 0.0}, "Fe2": {"Vzz_1e21_V_per_m2": 3.16, "asymmetry": 0.0}, "Fe3": {"Vzz_1e21_V_per_m2": -0.14, "asymmetry": 0.69}, "Ge": {"Vzz_1e21_V_per_m2": 0.71, "asymmetry": 0.0, "isotope": "73Ge", "quadrupole_coupling_size_MHz": 3.37, "highest_NQR_line_MHz": 0.562}}}, "structure": {"cell": {"a": 4.087, "c": 5.755}, "sites": [["V", "1a", 0, 0, 0], ["Fe", "1b", 0, 0, 0.5], ["Fe", "1c", 0.5, 0.5, 0], ["Fe", "4i", 0, 0.5, 0.2465], ["Ge", "1d", 0.5, 0.5, 0.5]], "relaxed_in": "r²SCAN", "starting_structure": "a calculated one from the Open Quantum Materials Database"}, "ground_state": {"method": "r²SCAN", "program": "dft", "energy_above_hull_meV_per_atom": 48, "magnetic_order": "ferrimagnetic"}, "notes_on_the_results": {"notes": ["At V, a coarser mesh of k-points changes the gradient by 26%.", "By Löwdin's projections, V's d orbitals hold 3.90 electrons, and dxy + dx²−y² − (dxz + dyz)/2 − dz² is −0.01, with z along the axis of Vzz. These counts move charge from anions to cations, so they compare only between sites with like neighbours, and to about 0.03 electron. A positive imbalance makes Vzz more positive, but uneven p orbitals, which aren't counted, often outweigh it.", "At Fe1, Fe2, Fe3 and Ge, a coarser mesh of k-points may change the gradient by up to a quarter, or by 0.04 × 10²¹ V/m² where it is small."]}, "run_times": {"this_property": ["r²SCAN single point with electric field gradients, 2 runs (8 atoms, spin-polarised): 47 s (1,936 k-points) and 78 s (3,920 k-points) on 16 vCPUs (AMD EPYC).", "r²SCAN single point (8 atoms, 864 k-points, spin-polarised): 89 s on 4 vCPUs (AMD EPYC).", "Together these used 39 vCPU-minutes."]}}